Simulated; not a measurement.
{"formula": "Sm3BeCrS7", "space_group": "P6_3", "property": "orbital make-up of the electronic states", "method": {"name": "r²SCAN, with Löwdin's projections of the states", "program": "our DFT code", "known_error": "In our tests on 61 crystals, our DFT code and VASP agreed within 0.05 eV on a centre and 1 point on a share nine times in ten, but another choice of orbitals often changes a share by 10 to 60% of itself, and typically moves a centre by 0.1 eV, or by 0.3 for an early metal's d and 0.7 for a metal's p."}, "notes": ["Our DFT code projects the states on free atoms' orbitals, made orthogonal by Löwdin's method, and our own script averages over energy, so counts and shares are approximate.", "A shell's centre is the mean energy of the middle 80% of its filled states, over all its element's atoms, and its marks are the means around their 10% and 90% points. Its count includes its share of the bonds, so a formally empty shell has one too.", "Energies are from the valence-band top, and states are counted down to −17 eV. A shell may have gaps between its marks, so its centre is a mean and needn't be a level. Weight in a distant band can pull a mark far out, and the centre too.", "The shares of the highest filled and the lowest empty state are means over any states that are degenerate with them. Those within 0.3 eV can differ, since a flatter band nearby can outweigh that state.", "The rest of the states lies in shells that aren't named, such as most elements' outer s, or in no orbital, as between the atoms. Most metals' empty p shells aren't projected on, so their neighbours' counts and shares take in part of that weight.", "The d shell of Sm is wide enough to take in part of the neighbours' states, so its weight in the filled states can be too high.", "The remaining notes are on the crystal's structure and ground state.", "Sm is calculated as trivalent, with its 4f electrons held in the core, so their moment and levels are left out. Its PAW file is pslibrary's, regenerated with an added f projector that was set by agreement with VASP.", "Sm's empty 4f level may really lie below the conduction band, and narrow the gap.", "r²SCAN can choose the wrong magnetic order, or give one to a crystal that really has none."], "caution": "The crystal's structure or ground state is in some doubt; see the notes after the results.", "values": {"filled_shells": {"Sm 5d": {"electrons_per_atom": 1.8, "centre_eV": null, "lower_mark_eV": null, "upper_mark_eV": -1.0}, "Cr 3d": {"electrons_per_atom": 4.7, "centre_eV": -2.38, "lower_mark_eV": -5.5, "upper_mark_eV": -0.9}, "S 3p": {"electrons_per_atom": 4.7, "centre_eV": -2.31, "lower_mark_eV": -4.3, "upper_mark_eV": -0.7}}, "shares_within_0.3_eV_of_the_valence_band_top_percent": {"S 3p": 89, "Sm 5d": 5, "Cr 3d": 2, "the rest": 3}, "shares_within_0.3_eV_of_the_conduction_band_bottom_percent": {"Cr 3d": 55, "S 3p": 26, "Sm 5d": 13, "the rest": 6}, "shares_of_the_highest_filled_state_percent": {"S 3p": 91, "Sm 5d": 6, "the rest": 3}, "shares_of_the_lowest_empty_state_percent": {"Cr 3d": 58, "S 3p": 22, "Sm 5d": 14, "the rest": 5}}, "structure": {"cell": {"a": 9.753, "c": 6.05}, "sites": [["Sm", "6c", 0.1538, 0.3934, 0], ["Be", "2b", "1/3", "2/3", 0.413], ["Cr", "2a", 0, 0, 0.322], ["S", "2b", "1/3", "2/3", 0.7608], ["S", "6c", 0.0906, 0.223, 0.5779], ["S", "6c", 0.1032, 0.58, 0.2832]], "relaxed_in": "r²SCAN", "starting_structure": "a calculated one from the Materials Project"}, "ground_state": {"method": "r²SCAN", "program": "our DFT code", "energy_above_hull_meV_per_atom": 34, "magnetic_order_without_4f_moments": "antiferromagnetic"}, "notes_on_the_results": {"notes": ["Part of Sm 5d lies far down, among the s bands, which pull its lower mark down to −11.4 eV, and can pull its centre too, which comes out at −3.39 eV, so neither is given as a value.", "The remaining notes are on the crystal's structure and ground state.", "Without a U, the gap in r²SCAN of a compound with moments on an open d shell can be several times too narrow."]}, "run_times": {"this_property": ["Our DFT code, r²SCAN single point with density of states (24 atoms, 36 k-points, 441-point k-mesh for the density of states, spin-polarised): 3.0 min on 16 vCPUs (AMD EPYC)."]}}